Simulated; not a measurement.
{"title": "Ligand swap with a co-reactant, on α-cristobalite SiO₂(101) with 4.9 single silanols per nm²: first NbCl₅ binds at O–H and loses Cl as HCl; and in this step ZnEt₂ swaps Et for the grafted group's Cl", "sort": "ligand swap with a co-reactant", "process": "Steps of this sort occur in a co-reactant's half-cycle of atomic layer deposition. These molecules and this surface are one of many combinations that were calculated for comparison, and need not be a working process.", "equation": "O–NbCl₄* + ZnEt₂ → O–NbEtCl₃* + ZnEtCl", "notation": "A star marks what is bound to the surface. The atoms before a grafted atom count the surface's hydrogens that its ligands have taken, and it may be bonded to more. Et is ethyl.", "surface": "α-cristobalite SiO₂(101) with 4.9 single silanols per nm², carrying the product of O–H* + NbCl₅ → O–NbCl₄* + HCl. Its Nb atom is bonded to one O and one OH of the face's own", "molecules": ["NbCl₅, niobium pentachloride", "ZnEt₂, diethylzinc (DEZ)"], "series": [{"series": "on α-cristobalite SiO₂(101) with 4.9 single silanols per nm²: first MCl₅ binds at O–H and loses Cl as HCl; and in this step ZnEt₂ swaps Et for the grafted group's Cl", "what_changes": "the central atom M", "here": "Nb"}, {"series": "on α-cristobalite SiO₂(101) with 4.9 single silanols per nm²: first NbCl₅ binds at O–H and loses Cl as HCl; and in this step a molecule swaps Et for the grafted group's Cl", "what_changes": "the molecule", "here": "ZnEt₂"}], "method": {"slab": "The slab was cut from the bulk crystal, with two sheets of tetrahedra. Its lowest layers are held at the bulk's places, and their cut bonds are capped with H. Its top was annealed with the learned potential PET-MAD-S 1.6, and r²SCAN+rVV10 then chose among several forms. The cell has r²SCAN+rVV10's own lattice constants. For this record DFT relaxed all but the 40 held atoms of the slab's 116 (NbSi₃₂H₁₅O₆₄Cl₄), in a periodic cell of 12.86 by 12.86 Å at 99° (1.63 nm²) that is 27.5 Å high. Any DFT that went into making the slab beforehand, as for its lattice constants, was done in our DFT code, another plane-wave PAW code.", "dft": "Plane-wave PAW DFT in VASP 6.6.1, with a cutoff of 500 eV, the Γ point alone, Gaussian smearing of 0.01 eV and a dipole correction. Each gas is one molecule in a box, at the same cutoff. The PAW datasets are VASP's C_GW_new, Cl_h, H_GW, Nb_sv_GW, O_GW_new, Si and Zn_GW, whose projectors are applied in real space on slabs. Structures were converged on r²SCAN+rVV10's own forces, to 0.03 eV/Å unless a doubt says otherwise, by our optimiser, in which a learned potential only chooses the next point. Each energy is then a single point from a fresh start, with its total moment held at a whole number. Where a closed shell on a slab had orbitals that polarise easily, or a narrow gap, a start with opposed moments was tried too, and a triplet if that won, if the gap was narrow or, in r²SCAN+rVV10, if one atom had filled and empty levels close together. A molecule with a small gap was tried at other total moments. Other methods began from r²SCAN+rVV10's moments, and on a slab kept an open shell's total. The lowest state is given, and that search can miss a lower one. The values in HSE06-D3(BJ), rev-vdW-DF2 and RPBE are such single points on r²SCAN+rVV10's structures, and not those methods' own minima or saddles. RPBE has no dispersion term, so can put a state that dispersion binds, as it does a large adsorbed molecule, far too high. Short launches in RPBE start each run, seed its spins, and print the charges of r²SCAN+rVV10's orbitals, which they then hold still. Their energies and forces, of which VASP can warn, aren't used.", "search": "Paths were searched with the potential PET-MAD (PET-MAD-S 1.6, learned from r²SCAN without spin), with D3(BJ) added. From 4 choices of reacting atoms it relaxed 288 poses with the bonds half made, tried to climb from 44 of them to saddles, and drove the bonds from 52 other starts, and found 7 paths, repeats included. A second learned potential made 186 further searches for saddles and relaxed 200 poses of the adsorbed gas. 4 of the lowest paths were then tried in DFT. The record gives one that runs downhill from the gas if there is one, and otherwise the lowest, preferring those without side reactions. Each saddle has a negative curvature in DFT, and was followed down on both sides. A lower path, or another reaction altogether, may exist. Any barrier between the gas and the path's start wasn't searched for in DFT.", "clusters": "A value “on a cluster” is the slab's in HSE06-D3(BJ), plus the named method's less HSE06-D3(BJ)'s on C4H19Cl4NbO3Si2Zn, which is cut from each structure around the reacting atoms, with H on its 7 cut bonds. A gas is its own cluster. Those runs are PySCF's, all-electron and scalar-relativistic (X2C), with density fitting and no counterpoise correction. The functionals are in x2c-TZVPPall with added diffuse functions, and the VV10 and rVV10 terms are evaluated on densities that were converged without them. Whatever the cluster leaves out, such as most of a molecule's binding by dispersion, stays the hybrid's. As a test of the cut, the change from r²SCAN+rVV10 to HSE06-D3(BJ) in the barrier differs by 0.03 eV between cluster and slab, or 22% of that value. In six other cases, ωB97M-V's values on a cluster lay a mean 0.07 eV (6%) from its values on the whole slab in our DFT code, mostly binding more, and 0.19 eV (25%) for one adsorption.", "zero_point_terms": "They are harmonic, from the vibrations of 19 atoms at and around the reacting bonds, with all the others held. Each is for r²SCAN+rVV10's own states, and needn't suit a method whose value is between others. None is given for a value whose free molecule isn't wholly among those atoms. DFT's are from central differences of 0.03 Å, which soften the turning of an X–H, so that a free H₂'s or HF's reads up to about 200i cm⁻¹. "}, "known_errors": ["This sort of step hasn't been checked against measurements. Where 17 of our saddles' energies from the gas were set against experiments, mostly for small molecules on silicon and metals, r²SCAN+rVV10 was off by 0.38 eV on average (70% of their mean size), and too low in 16. On the same structures the error was 0.30 eV (55%) in rev-vdW-DF2, 0.28 eV (51%) in RPBE. These checks, and any counts of repeated searches, are from calculations in our DFT code, another code. On our DFT code's structures for 81 cases, VASP's barriers and energies differed from that code's by a mean 0.016 eV in r²SCAN+rVV10 (1.4% of their mean size), by 0.009 eV or less in HSE06-D3(BJ) and RPBE (under 1%), and by 0.031 eV in rev-vdW-DF2 (3%). In the 38 quickest of 64 cases that were repeated whole, r²SCAN+rVV10's values differed by a median 0.013 eV (1%). But three of those searches ended with another path or site, and had values up to fourfold, or 1.5 eV, apart.", "In 97 random steps of this kind, searched with one potential, a second search with twice the tries found a path more than 0.1 eV lower, or one with no barrier, in 16, where barriers averaged 0.9 eV. Three slower ones hadn't ended, and neither search can find a mechanism that wasn't among its routes.", "In our DFT code, a finer k-mesh moved barriers and reaction energies by under 0.01 eV on average (under 1%), and by 0.17 eV at most.", "Energies are electronic ones, extrapolated to no smearing, with no zero-point, thermal or entropy terms and no spin–orbit coupling. They hold for this slab and coverage, and the slab's size wasn't varied for this case."], "reacting_bonds": {"site_and_mechanism": "through a ring of four atoms", "bonds_to_form": ["Nb112–C119", "Zn117–Cl115"], "bonds_to_break": ["C119–Zn117"], "bonds_free_to_break_or_stay": ["Nb112–Cl115"]}, "outcome": "One saddle was found on the path. The path's largest rise is from the path's end to the products apart.", "values": [{"quantity": "barrier", "definition": "The energy of the saddle less that of the adsorbed complex. The path itself starts 0.05 eV above the latter, and no barrier between those two was calculated.", "eV": {"r²SCAN+rVV10": 0.14, "HSE06-D3(BJ)": 0.06, "rev-vdW-DF2": 0.19, "RPBE": 0.22, "ωB97M-V on a cluster": 0.16}, "agreement": "The slab's 3 methods with dispersion span 0.13 eV, or 93% of r²SCAN+rVV10's value.", "zero_point_term_to_add_eV": {"r²SCAN+rVV10": -0.03}}, {"quantity": "saddle's energy from the gas", "definition": "The energy of the saddle less that of the reactants apart. It's negative where the saddle lies below the gas's level.", "eV": {"r²SCAN+rVV10": -0.55, "HSE06-D3(BJ)": -0.62, "rev-vdW-DF2": -0.37, "RPBE": 0.74, "ωB97M-V on a cluster": -0.48}, "agreement": "The slab's 3 methods with dispersion agree on the sign, and span 0.25 eV, or 45% of r²SCAN+rVV10's value. RPBE, without dispersion, has the opposite sign to r²SCAN+rVV10."}, {"quantity": "reverse barrier", "definition": "The energy of the saddle less that of the path's end.", "eV": {"r²SCAN+rVV10": 0.85, "HSE06-D3(BJ)": 0.89, "rev-vdW-DF2": 0.75, "RPBE": 0.73, "ωB97M-V on a cluster": 1.06}, "agreement": "The slab's 3 methods with dispersion span 0.14 eV, or 16% of r²SCAN+rVV10's value.", "zero_point_term_to_add_eV": {"r²SCAN+rVV10": -0.04}}, {"quantity": "largest rise", "definition": "Each method's own largest rise from one state to a later one, between the reactants and the products, among the states that it calculated. In r²SCAN+rVV10 it's from the path's end to the products apart.", "eV": {"r²SCAN+rVV10": 1.0, "HSE06-D3(BJ)": 0.92, "rev-vdW-DF2": 0.78, "RPBE": 0.74, "ωB97M-V on a cluster": 1.0}, "agreement": "The slab's 3 methods with dispersion span 0.22 eV, or 22% of r²SCAN+rVV10's value."}, {"quantity": "adsorption energy", "definition": "The energy of the adsorbed complex less that of the reactants apart. It's negative where the gas binds, before it reacts. Only places near the reacting sites were searched.", "eV": {"r²SCAN+rVV10": -0.69, "HSE06-D3(BJ)": -0.67, "rev-vdW-DF2": -0.56, "RPBE": 0.52, "ωB97M-V on a cluster": -0.64}, "agreement": "The slab's 3 methods with dispersion agree on the sign, and span 0.13 eV, or 19% of r²SCAN+rVV10's value. RPBE, without dispersion, has the opposite sign to r²SCAN+rVV10."}, {"quantity": "reaction energy", "definition": "The energy of the products apart less that of the reactants apart. It's negative where the step releases energy. The surface after was relaxed from this path's end, and may not be in its lowest form.", "eV": {"r²SCAN+rVV10": -0.41, "HSE06-D3(BJ)": -0.58, "rev-vdW-DF2": -0.34, "RPBE": -0.47, "ωB97M-V on a cluster": -0.54}, "agreement": "The slab's 3 methods with dispersion agree on the sign, and span 0.24 eV, or 59% of r²SCAN+rVV10's value. RPBE, without dispersion, has the same sign as r²SCAN+rVV10."}, {"quantity": "reaction energy before anything leaves", "definition": "The energy of the path's end less that of the reactants apart.", "eV": {"r²SCAN+rVV10": -1.41, "HSE06-D3(BJ)": -1.5, "rev-vdW-DF2": -1.12, "RPBE": 0.01, "ωB97M-V on a cluster": -1.54}, "agreement": "The slab's 3 methods with dispersion agree on the sign, and span 0.38 eV, or 27% of r²SCAN+rVV10's value."}, {"quantity": "desorption energy of what leaves", "definition": "The energy of the products apart less that of the path's end. It includes the surface's relaxation afterwards, and no barrier to it was searched for.", "eV": {"r²SCAN+rVV10": 1.0, "HSE06-D3(BJ)": 0.92, "rev-vdW-DF2": 0.78, "RPBE": -0.48, "ωB97M-V on a cluster": 1.0}, "agreement": "The slab's 3 methods with dispersion agree on the sign, and span 0.22 eV, or 22% of r²SCAN+rVV10's value. RPBE, without dispersion, has the opposite sign to r²SCAN+rVV10."}], "rate_constants": {"about": "log₁₀ of rates in s⁻¹ over one saddle at one site, by harmonic transition-state theory. Each takes its method's energies, and r²SCAN+rVV10's quantum vibrations of the atoms that the zero-point terms cover, with those under 50 cm⁻¹ raised to that. The spread is that of the methods with dispersion. It isn't the whole error, since tunnelling, other paths, anharmonic motion and the other atoms' entropy are left out. None is given where a barrier is too low for the theory, or from a molecule that the method binds by under 3kT. They haven't been checked against measurements, and aren't rates of growth or etching.", "tables": [{"of": "From the adsorbed complex over the saddle. The molecule can desorb instead, so this doesn't rank gases by how readily they react. The products lie above this saddle, so the whole step can be far slower.", "rates": [{"celsius": 100, "log10_per_second": {"r²SCAN+rVV10": 11.4, "HSE06-D3(BJ)": null, "rev-vdW-DF2": 10.7, "RPBE": null, "ωB97M-V on a cluster": 11.1}}, {"celsius": 200, "log10_per_second": {"r²SCAN+rVV10": 11.8, "HSE06-D3(BJ)": null, "rev-vdW-DF2": 11.3, "RPBE": null, "ωB97M-V on a cluster": 11.6}}, {"celsius": 300, "log10_per_second": {"r²SCAN+rVV10": 12.1, "HSE06-D3(BJ)": null, "rev-vdW-DF2": 11.6, "RPBE": null, "ωB97M-V on a cluster": 11.9}}, {"celsius": 400, "log10_per_second": {"r²SCAN+rVV10": null, "HSE06-D3(BJ)": null, "rev-vdW-DF2": 11.9, "RPBE": null, "ωB97M-V on a cluster": 12.1}}]}, {"of": "Backwards from the path's end over the saddle. The molecule can desorb instead, so this doesn't rank gases by how readily they react.", "rates": [{"celsius": 100, "log10_per_second": {"r²SCAN+rVV10": 2.3, "HSE06-D3(BJ)": 1.8, "rev-vdW-DF2": 3.7, "RPBE": null, "ωB97M-V on a cluster": -0.5}, "spread_in_decades": 4.2}, {"celsius": 200, "log10_per_second": {"r²SCAN+rVV10": 4.7, "HSE06-D3(BJ)": 4.3, "rev-vdW-DF2": 5.8, "RPBE": null, "ωB97M-V on a cluster": 2.5}, "spread_in_decades": 3.3}, {"celsius": 300, "log10_per_second": {"r²SCAN+rVV10": 6.3, "HSE06-D3(BJ)": 6.0, "rev-vdW-DF2": 7.2, "RPBE": null, "ωB97M-V on a cluster": 4.5}, "spread_in_decades": 2.7}, {"celsius": 400, "log10_per_second": {"r²SCAN+rVV10": 7.4, "HSE06-D3(BJ)": 7.1, "rev-vdW-DF2": 8.2, "RPBE": null, "ωB97M-V on a cluster": 5.8}, "spread_in_decades": 2.4}]}]}, "notes": ["A separate search over sites and conformers found no product of this equation alone that lies more than 0.05 eV below this path's.", "HSE06-D3(BJ)'s exact exchange is on VASP's coarser grid (PRECFOCK = Fast). "], "states": {"about": "All of these are r²SCAN+rVV10's, unless a key names another method. An atom's number is its place in the cell, and a bonded neighbour is any atom within about 1.3 times the sum of the covalent radii, which at a saddle can be a mere contact. Energies count from the surface before the step, with any arriving gas far away. An imaginary wavenumber is from DFT's curvature along a direction that the optimiser's model gave, so its size is roughly a lower limit. Stiff vibrations are the harmonic ones above 1300 cm⁻¹, of the atoms around the reacting bonds alone. A slab's gap and edges are those of the whole thin slab at its k-points, surface states and underside included, so they aren't the material's own. Where a molecule has no bound empty level, its LUMO is a state of its box. The dipole is the whole cell's, and is positive where its positive end is on top. Bader's charges are from VASP's smooth valence density, in basins that critic2 found, and in tests lay up to 0.23 e from those of our DFT code (about 6% of Si's, and 10% of H's). ", "in_order": [{"state": "the surface before the step", "is": "a minimum", "lengths_Å": {"Nb112–Cl115": 2.38}, "stiff_vibrations_per_cm": [3552], "bonded_neighbours_Å": {"Nb112": "O98 1.90, O104 2.40, Cl116 2.26, Cl114 2.33, Cl113 2.36, Cl115 2.38", "Cl115": "Nb112 2.38"}, "bader_charges_e": {"Nb112": 2.56, "Cl115": -0.56}, "gap_eV": {"r²SCAN+rVV10": 2.74, "HSE06-D3(BJ)": 3.63}, "band_edges_from_the_vacuum_eV": {"r²SCAN+rVV10": {"highest_filled": -7.95, "lowest_empty": -5.21}, "HSE06-D3(BJ)": {"highest_filled": -8.58, "lowest_empty": -4.95}}, "dipole_e_Å": -0.35}, {"state": "the arriving gas", "is": "a molecule of ZnC₄H₁₀", "lengths_Å": {"C119–Zn117": 1.93}, "bonded_neighbours_Å": {"Zn117": "C119 1.93, C126 1.93", "C119": "H123 1.10, H124 1.10, C118 1.53, Zn117 1.93"}, "bader_charges_e": {"Zn117": 0.74, "C119": -0.27}, "homo_lumo_gap_eV": {"r²SCAN+rVV10": 5.14, "HSE06-D3(BJ)": 5.56}}, {"state": "the adsorbed complex", "is": "a minimum off the path, the lowest that was found with the gas whole, which may lie at another site", "energy_eV": -0.69, "lengths_Å": {"C119–Zn117": 1.94, "Zn117–Cl115": 2.95, "Zn117–O107": 2.84}, "bonded_neighbours_Å": {"O107": "H111 0.97, Si84 1.63", "Cl115": "Nb112 2.39", "Zn117": "C126 1.94, C119 1.94", "C119": "H123 1.10, H124 1.10, C118 1.53, Zn117 1.94"}, "bader_charges_e": {"O107": -1.5, "Cl115": -0.57, "Zn117": 0.79, "C119": -0.26, "sum over the atoms from the gas": 0.05}, "gap_eV": {"r²SCAN+rVV10": 0.32, "HSE06-D3(BJ)": 0.96}, "dipole_e_Å": -0.36}, {"state": "the path's start", "is": "a minimum", "energy_eV": -0.64, "lengths_Å": {"Nb112–C119": 2.87, "Zn117–Cl115": 3.09, "C119–Zn117": 1.98, "Nb112–Cl115": 2.35}, "other_bonds_since_the_reactants": "O104–Nb112 parted"}, {"state": "the saddle", "is": "a saddle", "energy_eV": -0.55, "lengths_Å": {"Nb112–C119": 2.52, "Zn117–Cl115": 3.18, "C119–Zn117": 2.06, "Nb112–Cl115": 2.41}, "angles_deg": {"Zn117–C119–Nb112": 126, "Cl115–Nb112–C119": 75, "C119–Zn117–Cl115": 66, "Nb112–Cl115–Zn117": 93}, "imaginary_wavenumber_per_cm": 251, "bonded_neighbours_Å": {"Nb112": "O98 1.90, Cl116 2.31, Cl114 2.34, Cl113 2.38, Cl115 2.41, C119 2.52", "Cl115": "Nb112 2.41", "Zn117": "C126 1.93, C119 2.06", "C119": "H123 1.09, H124 1.09, C118 1.51, Zn117 2.06, Nb112 2.52"}, "bader_charges_e": {"Nb112": 2.5, "Cl115": -0.59, "Zn117": 0.85, "C119": -0.52}, "gap_eV": {"r²SCAN+rVV10": 1.56, "HSE06-D3(BJ)": 2.3}, "dipole_e_Å": -0.31, "other_bonds_since_the_reactants": "O104–Nb112 parted"}, {"state": "the path's end", "is": "a minimum", "energy_eV": -1.41, "lengths_Å": {"Nb112–C119": 2.18, "Zn117–Cl115": 2.21, "C119–Zn117": 3.17, "Nb112–Cl115": 2.76}, "bonded_neighbours_Å": {"Nb112": "O98 1.91, C119 2.18, Cl116 2.33, Cl114 2.33, Cl113 2.40, Cl115 2.76", "Cl115": "Zn117 2.21, Nb112 2.76", "Zn117": "C126 1.93, O97 2.19, Cl115 2.21", "C119": "H123 1.09, H124 1.09, C118 1.53, Nb112 2.18"}, "bader_charges_e": {"Nb112": 2.41, "Cl115": -0.6, "Zn117": 0.94, "C119": -0.28}, "gap_eV": {"r²SCAN+rVV10": 2.56, "HSE06-D3(BJ)": 3.42}, "dipole_e_Å": -0.45, "other_bonds_since_the_reactants": "O97–Zn117 formed, and O104–Nb112 parted"}, {"state": "the surface after the step", "is": "a minimum", "lengths_Å": {"Nb112–C119": 2.15}, "bonded_neighbours_Å": {"Nb112": "O98 1.89, C119 2.15, Cl116 2.30, Cl114 2.33, Cl113 2.34", "C119": "H123 1.09, H124 1.09, C118 1.53, Nb112 2.15"}, "bader_charges_e": {"Nb112": 2.38, "C119": -0.33}, "gap_eV": {"r²SCAN+rVV10": 3.04, "HSE06-D3(BJ)": 3.98}, "band_edges_from_the_vacuum_eV": {"r²SCAN+rVV10": {"highest_filled": -7.42, "lowest_empty": -4.38}, "HSE06-D3(BJ)": {"highest_filled": -8.03, "lowest_empty": -4.05}}, "dipole_e_Å": -0.14, "other_bonds_since_the_reactants": "O104–Nb112 parted"}, {"state": "the leaving gas", "is": "a molecule of ZnC₂H₅Cl", "lengths_Å": {"Zn117–Cl115": 2.09}, "stiff_vibrations_per_cm": [1441, 3024, 3067], "bonded_neighbours_Å": {"Cl115": "Zn117 2.09", "Zn117": "C126 1.91, Cl115 2.09"}, "bader_charges_e": {"Cl115": -0.6, "Zn117": 0.86}, "homo_lumo_gap_eV": {"r²SCAN+rVV10": 6.08, "HSE06-D3(BJ)": 6.56}}]}, "structures": {"about": "Positions in Å of the reacting groups and the atoms that hold them, with the vacuum along +z. The slab is periodic in its plane, so two bonded atoms may be printed a cell apart. The minima and saddles are r²SCAN+rVV10's.", "the path's start": "O97 5.27 8.05 13.86; O98 1.37 11.05 13.95; Nb112 1.30 11.01 15.84; Cl113 2.64 12.91 16.06; Cl114 1.13 10.84 18.17; Cl115 2.98 9.36 15.86; Cl116 -0.89 11.71 15.74; Zn117 1.19 6.86 15.58; C118 -1.49 8.28 15.72; C119 0.02 8.45 15.71; H120 -1.83 7.79 14.81; H121 -1.80 7.67 16.56; H122 -2.03 9.23 15.78; H123 0.40 8.89 16.65; H124 0.37 8.99 14.81; C125 3.76 5.55 16.26; C126 2.44 5.39 15.50; H127 3.60 5.64 17.33; H128 4.43 4.70 16.09; H129 4.30 6.45 15.93; H130 2.64 5.25 14.43; H131 1.93 4.47 15.82", "the saddle": "O97 5.26 7.98 13.88; O98 1.34 11.01 13.95; Nb112 1.20 10.92 15.84; Cl113 2.58 12.84 16.13; Cl114 0.91 10.71 18.15; Cl115 3.12 9.46 15.92; Cl116 -0.96 11.72 15.66; Zn117 1.36 6.85 15.45; C118 -1.25 8.44 15.62; C119 0.26 8.59 15.65; H120 -1.67 8.94 14.75; H121 -1.57 7.40 15.59; H122 -1.70 8.90 16.51; H123 0.78 8.62 16.61; H124 0.81 8.79 14.73; C125 3.86 5.50 16.23; C126 2.59 5.37 15.40; H127 3.65 5.53 17.30; H128 4.53 4.64 16.06; H129 4.42 6.40 15.97; H130 2.83 5.28 14.34; H131 2.04 4.45 15.66", "the path's end": "O97 4.86 8.21 13.82; O98 1.22 10.98 13.98; Nb112 1.04 11.02 15.88; Cl113 2.72 12.72 16.06; Cl114 0.74 10.74 18.17; Cl115 3.42 9.69 16.25; Cl116 -0.85 12.37 15.76; Zn117 3.50 7.64 15.43; C118 -0.91 8.94 15.54; C119 0.60 8.89 15.72; H120 -1.23 9.50 14.65; H121 -1.28 7.91 15.39; H122 -1.43 9.34 16.41; H123 0.89 8.33 16.61; H124 1.09 8.45 14.84; C125 4.49 4.99 15.96; C126 3.26 5.72 15.42; H127 4.71 5.26 16.99; H128 4.35 3.91 15.92; H129 5.39 5.21 15.37; H130 3.04 5.43 14.39; H131 2.37 5.48 16.01"}, "run_times": ["search for the lowest product with the learned potential PET-MAD and D3(BJ), 2 runs (118 to 131 atoms): 461 to 722 s each on 16 vCPUs (AMD EPYC).", "first guesses at the step's saddles with the learned potential PET-MAD and D3(BJ), 2 runs (118 to 131 atoms): 356 to 538 s each on 16 vCPUs (AMD EPYC).", "relaxations with a learned potential, and not DFT, 3 runs (116 to 131 atoms): 23 to 57 s each on one shared H100.", "checks of the proposed structures with the learned potential PET-MAD and D3(BJ), 3 runs (118 to 131 atoms): 43 to 303 s each on 8 vCPUs (AMD EPYC, Intel Xeon).", "search for the step's paths with the learned potential PET-MAD and D3(BJ) (131 atoms): 14,107 s on 16 vCPUs (AMD EPYC).", "searches for saddles and their ends with a learned potential, and not DFT, 3 runs (131 atoms): 28 to 391 s each on one shared H100.", "single points of a molecule or a capped cluster in HSE06-D3(BJ), ωB97M-V, r²SCAN+rVV10, in a triple-zeta basis, in PySCF, 5 runs (19 to 34 atoms): 183 to 881 s each on 16 vCPUs (AMD EPYC).", "single points of a molecule or a capped cluster in HSE06-D3(BJ), ωB97M-V, r²SCAN+rVV10, in a triple-zeta basis, in PySCF, 2 runs (9 to 15 atoms): 45 to 85 s each on 8 vCPUs (AMD EPYC, Intel Xeon)."]}